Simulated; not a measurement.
{"formula": "Ca4Sb2O", "space_group": "I4/mmm", "property": "orbital make-up of the electronic states", "method": {"name": "r²SCAN+rVV10, with Löwdin's projections of the states", "program": "our DFT code", "known_error": "In our tests on 61 crystals, our DFT code and VASP agreed within 0.05 eV on a centre and 1 point on a share nine times in ten, but another choice of orbitals often changes a share by 10 to 60% of itself, and typically moves a centre by 0.1 eV, or by 0.3 for an early metal's d and 0.7 for a metal's p."}, "notes": ["Our DFT code projects the states on free atoms' orbitals, made orthogonal by Löwdin's method, and our own script averages over energy, so counts and shares are approximate.", "A shell's centre is the mean energy of the middle 80% of its filled states, over all its element's atoms, and its marks are the means around their 10% and 90% points. Its count includes its share of the bonds, so a formally empty shell has one too.", "What a shell has below the lowest energy that is counted, as in the 2s bands of N, O and F, is left out, so its count can be short.", "Energies are from the valence-band top, and states are counted down to −12 eV, or −17 for Sb 5s. A shell may have gaps between its marks, so its centre is a mean and needn't be a level. Weight in a distant band can pull a mark far out, and the centre too.", "The shares of the highest filled and the lowest empty state are means over any states that are degenerate with them. Those within 0.3 eV can differ, since a flatter band nearby can outweigh that state.", "The rest of the states lies in shells that aren't named, such as most elements' outer s, or in no orbital, as between the atoms. Most metals' empty p shells aren't projected on, so their neighbours' counts and shares take in part of that weight.", "The empty d shell of Ca is projected on for the shares, and not for the counts.", "The d shell of Ca is wide enough to take in part of the neighbours' states, so its weight in the filled states can be too high.", "These states are calculated without spin–orbit coupling, which would split Sb 5p.", "The remaining notes are on the crystal's structure and ground state.", "The gap in r²SCAN+rVV10 is typically 20 to 30% too narrow, by our tests.", "With spin–orbit coupling a gap in r²SCAN+rVV10 is usually too narrow, so it needn't be nearer the real one than the gap without."], "structure": {"cell": {"a": 4.667, "c": 16.214}, "sites": [["Ca", "4c", 0, 0.5, 0], ["Ca", "4e", 0, 0, 0.1651], ["Sb", "4e", 0, 0, 0.3607], ["O", "2a", 0, 0, 0]], "relaxed_in": "r²SCAN+rVV10", "starting_structure": "a calculated one from the Open Quantum Materials Database"}, "values": {"filled_shells": {"Sb 5s": {"electrons_per_atom": 1.8, "centre_eV": -8.39, "lower_mark_eV": -8.7, "upper_mark_eV": -7.7}, "Sb 5p": {"electrons_per_atom": 5.0, "centre_eV": -1.46, "lower_mark_eV": -2.5, "upper_mark_eV": -0.7}, "O 2p": {"electrons_per_atom": 5.4, "centre_eV": -3.81, "lower_mark_eV": -4.3, "upper_mark_eV": -2.9}}, "shares_within_0.3_eV_of_the_valence_band_top_percent": {"Sb 5p": 81, "Ca 3d": 12, "O 2p": 4, "the rest": 3}, "shares_within_0.3_eV_of_the_conduction_band_bottom_percent": {"Ca 3d": 85, "Sb 5p": 4, "the rest": 11}, "shares_of_the_highest_filled_state_percent": {"Sb 5p": 87, "Ca 3d": 6, "O 2p": 4, "the rest": 2}, "shares_of_the_lowest_empty_state_percent": {"Ca 3d": 89, "the rest": 11}}, "ground_state": {"method": "r²SCAN+rVV10", "program": "our DFT code", "energy_above_hull_meV_per_atom": 0, "magnetic_order": "none"}, "notes_on_the_results": {"notes": ["The remaining notes are on the crystal's structure and ground state.", "The crystal's relaxation began in space group I4mm with 7 atoms in the primitive cell, and ended within 0.03 Å of the higher symmetry of space group I4/mmm."]}, "run_times": {"this_property": ["Our DFT code, r²SCAN+rVV10 single point with density of states, 2 runs (7 atoms, 6×6×6 k-mesh, 13×13×13 k-mesh for the density of states): 25 to 28 s each on 16 vCPUs (AMD EPYC).", "Of these, the runs added for the analysis of the shells (methods run: r²SCAN+rVV10) used 6.7 vCPU-minutes.", "Of these, the runs added for the analysis of the band edges (methods run: r²SCAN+rVV10) used 7.5 vCPU-minutes.", "A calculation may also rest on runs that weren't added for it."]}}